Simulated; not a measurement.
{"formula": "Rh2B", "space_group": "Pnma", "property": "Bader charges", "method": {"name": "r²SCAN, with Bader's analysis of the density", "program": "our DFT code", "known_error": "In our tests on over 100 crystals, our DFT code's and VASP's mean charges of an element differed by 0.01 e in the median, and by about 0.3 e at most, in perchlorates, where our DFT code's match a calculation with all the electrons."}, "notes": ["Sites are numbered by element in the order of the structure's list, and are given only where an element's atoms differ by 0.05 e or more.", "A Bader charge is not an oxidation state: in a salt it's usually smaller, and in an alloy it also counts how the atoms share the space.", "Our own script averages the atoms' charges, and gives any maximum of the density on a bond between two like atoms of a non-metal or metalloid to those atoms.", "Electrons between the atoms, as in an electride, count as an atom's unless the density has a maximum there."], "caution": "The crystal's structure or ground state is in some doubt; see the notes after the results.", "structure": {"cell": {"a": 5.284, "b": 3.812, "c": 6.836}, "sites": [["Rh", "4c", 0.0017, 0.25, 0.1476], ["Rh", "4c", 0.1204, 0.25, 0.5989], ["B", "4c", 0.227, 0.25, 0.8979]], "relaxed_in": "r²SCAN", "starting_structure": "a calculated one from the Materials Project"}, "values": {"mean_charges_e": {"Rh": -0.11, "B": 0.22}, "charges_of_unlike_sites_e": {"Rh1": -0.07, "Rh2": -0.14}, "mean_basin_volumes_Å3": {"Rh": 13.9, "B": 6.7}}, "ground_state": {"method": "r²SCAN", "program": "our DFT code", "energy_above_hull_meV_per_atom": 83, "magnetic_order": "none"}, "notes_on_the_results": {"notes": ["The remaining notes are on the crystal's structure and ground state.", "The crystal lies 83 meV per atom above another structure of this formula, one from our own calculations in space group P2_1/m."]}, "run_times": {"this_property": ["Our DFT code, r²SCAN single point with Bader charges (12 atoms, 630 k-points): 41 s on 4 vCPUs (AMD EPYC)."]}}